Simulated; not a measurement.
{"formula": "CaHgCl2", "space_group": "R-3m", "property": "electric field gradients and quadrupole couplings", "method": {"name": "r²SCAN+rVV10", "program": "dft", "known_error": "These runs use's own PAW data, which differ from the ground state's."}, "notes": ["The gradients are for atoms at rest. Vzz is the tensor's principal value of largest size. A coupling is the size of eQVzz/h, for the isotope's tabulated quadrupole moment Q (Stone, IAEA, INDC(NDS)-0833, 2021).", "Spin–orbit coupling is left out, which can move the gradients at and beside Hg. In our tests it moved some heavy elements' by next to nothing, and Bi's in Bi₂Se₃ by over half.", "We haven't compared a gradient at Hg with measurement, so the known error doesn't cover it.", "The remaining notes are on the crystal's structure and ground state.", "The gap of a halide in r²SCAN+rVV10 is typically 25 to 35% too narrow, by our tests.", "With spin–orbit coupling a gap in r²SCAN+rVV10 is usually too narrow, so it needn't be nearer the real one than the gap without."], "structure": {"cell": {"a": 4.012, "c": 26.536}, "sites": [["Ca", "3a", 0, 0, 0], ["Hg", "3b", 0, 0, 0.5], ["Cl", "6c", 0, 0, 0.2793]], "relaxed_in": "r²SCAN+rVV10", "starting_structure": "a calculated one from the Alexandria database"}, "values": {"sites": {"Ca": {"Vzz_1e21_V_per_m2": 1.09, "asymmetry": 0.0, "isotope": "43Ca", "quadrupole_coupling_size_MHz": 1.08, "highest_NQR_line_MHz": 0.231}, "Hg": {"Vzz_1e21_V_per_m2": 1.71, "asymmetry": 0.0, "Vzz_axis": "along c", "isotope": "201Hg", "quadrupole_coupling_size_MHz": 16.0, "highest_NQR_line_MHz": 8.01}, "Cl": {"Vzz_1e21_V_per_m2": -1.21, "asymmetry": 0.0, "isotope": "35Cl", "quadrupole_coupling_size_MHz": 2.4, "highest_NQR_line_MHz": 1.2}}}, "ground_state": {"method": "r²SCAN+rVV10", "program": "dft", "energy_above_hull_meV_per_atom": 118, "magnetic_order": "none"}, "notes_on_the_results": {"notes": ["The remaining notes are on the crystal's structure and ground state.", "The crystal's relaxation began in space group C2/m with 4 atoms in the primitive cell, and ended within 0.03 Å of the higher symmetry of space group R-3m."]}, "run_times": {"this_property": ["r²SCAN+rVV10 single point with electric field gradients (4 atoms, 288 k-points): 26 s on 4 vCPUs (Intel Xeon)."]}}